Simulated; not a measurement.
{"formula": "RbMg2Cd2Sb3", "space_group": "Pmmm", "property": "orbital make-up of the electronic states", "method": {"name": "r²SCAN+rVV10, with Löwdin's projections of the states", "program": "our DFT code", "known_error": "In our tests on 61 crystals, our DFT code and VASP agreed within 0.05 eV on a centre and 1 point on a share nine times in ten, but another choice of orbitals often changes a share by 10 to 60% of itself, and typically moves a centre by 0.1 eV, or by 0.3 for an early metal's d and 0.7 for a metal's p."}, "notes": ["Our DFT code projects the states on free atoms' orbitals, made orthogonal by Löwdin's method, and our own script averages over energy, so counts and shares are approximate.", "A shell's centre is the mean energy of the middle 80% of its filled states, over all its element's atoms, and its marks are the means around their 10% and 90% points. Its count includes its share of the bonds, so a formally empty shell has one too.", "In our tests against measurement (in arXiv:1505.05245 and arXiv:2007.11150), r²SCAN put the d states of Zn and Cd 1.6 to 3.2 eV too high.", "Energies are from the valence-band top, and states are counted down to −17 eV. A shell may have gaps between its marks, so its centre is a mean and needn't be a level. Weight in a distant band can pull a mark far out, and the centre too.", "The shares of the highest filled and the lowest empty state are means over any states that are degenerate with them. Those within 0.3 eV can differ, since a flatter band nearby can outweigh that state.", "These states are calculated without spin–orbit coupling, which would split Rb 4p and Sb 5p.", "The remaining notes are on the crystal's structure and ground state.", "Without spin–orbit coupling, a narrow gap in r²SCAN+rVV10 of a compound of Sb, Te, Hg or Tl can be too wide as well as too narrow.", "With spin–orbit coupling a gap in r²SCAN+rVV10 is usually too narrow, so it needn't be nearer the real one than the gap without."], "caution": "Some of these results are doubtful; see the notes after them.", "structure": {"cell": {"a": 4.654, "b": 4.693, "c": 11.231}, "sites": [["Rb", "1a", 0, 0, 0], ["Mg", "2s", 0.5, 0, 0.3357], ["Cd", "2r", 0, 0.5, 0.334], ["Sb", "1c", 0, 0, 0.5], ["Sb", "2t", 0.5, 0.5, 0.1905]], "relaxed_in": "r²SCAN+rVV10", "starting_structure": "a calculated one from the Open Quantum Materials Database"}, "values": {"filled_shells": {"Rb 4p": {"electrons_per_atom": 6.0, "centre_eV": -11.91, "lower_mark_eV": -12.0, "upper_mark_eV": -11.8}, "Cd 4d": {"electrons_per_atom": 10.0, "centre_eV": -9.07, "lower_mark_eV": -9.6, "upper_mark_eV": -8.5}, "Sb 5s": {"electrons_per_atom": 1.8, "centre_eV": -9.03, "lower_mark_eV": -10.3, "upper_mark_eV": -5.3}, "Sb 5p": {"electrons_per_atom": 4.7, "centre_eV": -2.13, "lower_mark_eV": -4.4, "upper_mark_eV": -0.6}}, "shares_within_0.3_eV_of_the_valence_band_top_percent": {"Sb 5p": 94, "Cd 4d": 2, "the rest": 4}, "shares_within_0.3_eV_of_the_conduction_band_bottom_percent": {"Sb 5p": 11, "Sb 5s": 2, "the rest": 86}, "shares_of_the_highest_filled_state_percent": {"Sb 5p": 94, "Cd 4d": 2, "Sb 5s": 1, "the rest": 3}, "shares_of_the_lowest_empty_state_percent": {"Sb 5p": 8, "Sb 5s": 4, "the rest": 87}}, "ground_state": {"method": "r²SCAN+rVV10", "program": "our DFT code", "energy_above_hull_meV_per_atom": 0, "magnetic_order": "none"}, "notes_on_the_results": {"notes": ["The highest energy at which Rb 4p holds most of the states is −11.82 eV, and the next band begins 1.20 eV above that.", "The rest of the states lies in shells that aren't named, such as most elements' outer s, or in no orbital, as between the atoms. At the conduction-band bottom it is so large that the named shells are a poor description. Most metals' empty p shells aren't projected on, so their neighbours' counts and shares take in part of that weight."]}, "run_times": {"this_property": ["Our DFT code, r²SCAN+rVV10 single point with density of states (8 atoms, 126 k-points, 720-point k-mesh for the density of states): 12 s on 16 vCPUs (AMD EPYC)."]}}